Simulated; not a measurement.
{"formula": "Na2MgRhF8", "space_group": "Cmmm", "property": "relaxed structure and formation energy", "method": {"name": "r²SCAN", "program": "dft", "known_error": "On oxides and halides in our tests, it missed measured formation enthalpies by 0.07 eV per atom and volumes by 1% on average. Its competing phases and elements may have used any of our builds. Put on one zero, their energies agreed within 0.13 meV per atom in nine of ten, but about one magnetic run in fifty ended in another state."}, "notes": ["A learned potential took the relaxation's first steps, and DFT finished it. No distortion of lower symmetry was looked for, except any that an order of spins or orbitals brings, so the crystal may be unstable against one.", "The hull is built from a list of measured and predicted phases of these elements, in the same method. Most of those were relaxed by a learned potential and then loosely by DFT, which in a few left the potential's cell as it was.", "In our tests the cohesive energies of 22 transition metals missed by 0.4 eV per atom on average, and a compound carries its elements' errors in proportion.", "A label such as F1 counts that element's sites, in the structure's order.", "The formation energy is relative to bcc Na, hcp Mg, fcc Rh and F₂ molecules.", "Our list of phases has no other structure of this formula, so none was compared.", "The calculation leaves out spin–orbit coupling, which is strong on Rh, and can change or remove the moments, and with them the order and any gap.", "r²SCAN can choose the wrong magnetic order, or give one to a crystal that really has none."], "caution": "Some of these results are doubtful; see the notes after them.", "values": {"formation_energy_eV_per_atom": -2.671, "energy_above_hull_meV_per_atom": 72, "cohesive_energy_eV_per_atom": 4.03, "band_gap_eV": 0.41, "gap_is_direct": false, "least_direct_gap_eV": 0.43, "density_g_per_cm3": 3.45, "volume_Å3_per_atom": 13.06, "magnetic_order": "ferromagnetic", "kind_of_order_is_decided_in_this_method": false, "net_moment_μB_per_formula_unit": 1.0, "dimensions_of_bonding": 3, "is_polar": false, "nearest_neighbours_Å": {"Mg–F": 1.87, "Rh–F": 1.89, "Na–F": 2.17}, "neighbours": {"Na": "6 F (2 at 2.17, 2 at 2.27 and 2 at 2.33 Å) [NaF₆ octahedron, angles 85 to 94°]", "Mg": "6 F (2 at 1.87 and 4 at 2.14 Å, the nearest two 180° apart) [MgF₆ octahedron, uneven bonds, angles 73 to 107°]", "Rh": "6 F (2 at 1.89 and 4 at 1.94 Å) [RhF₆ octahedron, angles 81 to 99°]", "F1": "1 Mg at 1.87 Å and 2 Na at 2.17 Å", "F2": "1 Rh at 1.89 Å and 2 Na at 2.27 Å", "F3": "1 Rh at 1.94 Å, 1 Mg at 2.14 Å and 1 Na at 2.33 Å"}, "shortest_distances_of_other_pairs_Å": {"Na–Na": 3.03, "Mg–Rh": 3.19, "Na–Mg": 3.74, "Na–Rh": 3.81}, "lowest_mixture_of_other_formulas": [{"formula": "Na2RhF6", "space_group": "P4_2/mnm", "share_of_atoms": 0.75, "formation_energy_eV_per_atom": -2.378, "structure_is_by_analogy": true}, {"formula": "MgF2", "space_group": "P4_2/mnm", "share_of_atoms": 0.25, "formation_energy_eV_per_atom": -3.835, "structure_is_from": "the Materials Project"}], "energy_above_that_mixture_meV_per_atom": 72}, "structure": {"cell": {"a": 6.842, "b": 7.171, "c": 6.386}, "sites": [["Na", "4k", 0, 0, 0.2371], ["Mg", "2b", 0.5, 0, 0], ["Rh", "2c", 0.5, 0, 0.5], ["F", "4g", 0.2269, 0, 0], ["F", "4h", 0.2238, 0, 0.5], ["F", "8n", 0, 0.3237, 0.2698]], "relaxed_in": "r²SCAN", "before_relaxation": {"source": "a calculated one from the Alexandria database", "space_group": "Cmmm", "cell": {"a": 6.956, "b": 7.358, "c": 6.507}, "sites": [["Na", "4k", 0, 0, 0.2367], ["Mg", "2b", 0.5, 0, 0], ["Rh", "2c", 0.5, 0, 0.5], ["F", "4g", 0.2277, 0, 0], ["F", "4h", 0.2234, 0, 0.5], ["F", "8n", 0, 0.3259, 0.269]]}}, "notes_on_the_results": {"notes": ["Another state ties with parallel spins, which are shown by convention.", "The lowest orders that were compared lie within 1 meV per magnetic atom of each other, so in this method the crystal would order only below about 10 K, if at all, unless other pairs of spins couple more strongly.", "Through its 6 F, Na shares edges with 2 Na, and corners with 4 Mg and 4 Rh. Through its 6 F, Mg shares edges with 2 Rh, and corners with 8 Na. Through its 6 F, Rh shares edges with 2 Mg, and corners with 8 Na.", "The magnetic order is undecided, since the lowest states are too close to rank with confidence.", "The gap depends on the order: in r²SCAN and on the same k-points, another state, with opposed spins and no net moment, has a gap that is 0.09 eV wider.", "The band gap is indirect, from Γ to the zone-boundary point k = (0, 0, 0.5). Both edges of the gap belong to the minority spin. The least direct gap within one spin lies at the zone-boundary point k = (0, 0, 0.5). Here k is in the reciprocal axes of the conventional cell.", "Without a U, the gap in r²SCAN of a compound with moments on an open d shell can be several times too narrow."]}, "run_times": {"relaxation_and_ground_state": ["The learned potential PET-MAD, first guess at the structure, which DFT may not use (12 atoms): 15 s on 4 vCPUs (AMD EPYC).", "r²SCAN single point, 9 runs: from 13 s (12 atoms, 72 k-points, light settings) to 67 s (12 atoms, 256 k-points, spin-polarised) on 4 vCPUs (Intel Xeon), summing to 4.7 min.", "r²SCAN single point, 3 runs (24 atoms, spin-polarised): from 7 s (54 k-points, light settings) to 15 s (128 k-points) on 16 vCPUs (Intel Xeon), summing to 30 s.", "r²SCAN relaxation (12 atoms, 108 k-points, spin-polarised, 6 steps): 17 s on 16 vCPUs (Intel Xeon).", "r²SCAN single point with band energies, 2 runs (12 atoms, 256 k-points, spin-polarised): 11 s (bands at 25 k-points) and 15 s (bands at 146 k-points) on 16 vCPUs (Intel Xeon).", "Together these used 39 vCPU-minutes."]}}